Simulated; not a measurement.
{"formula": "BaSr4Au2O8", "space_group": "I4/mmm", "property": "point defect", "of": {"defect": "Ce on Sr's site"}, "method": {"name": "r²SCAN supercell at one k-point, searched from several starting structures in PBEsol, corrected for its size, and set against HSE06's band edges", "program": "VASP 6.6.1, with our DFT code for the band edges and the permittivity, and pydefect 0.10.1 for the correction", "known_error": "Levels of a 4f shell weren't checked against measurement, but in r²SCAN Eu's lay 1.1 and 2.9 eV nearer the valence band, in two crystals, than an empirical model of spectra puts them; formation energies were 0.5 eV off for Schottky and Frenkel pairs, nearly all in halides, and a like calculation of neutral oxygen vacancies was 0.8 eV off."}, "notes": ["Charges from +2 to −4 were calculated, in a supercell of 60 atoms whose images lie 10.7 Å apart. There, at one mean-value k-point, away from Γ, VASP relaxed 32 defect structures with PBEsol, and then, with r²SCAN, the best at each charge that the defect held. A relaxation stops, often at its first step in the second functional, once it is predicted to gain under 4 meV more in the first or 8 meV in the second, and that gain is counted. One that runs out of steps may have up to 50 meV left. The size correction (after Kumagai and Oba) uses a static permittivity of 12.4 to 13.4 by axis.", "The band edges are HSE06's, by our DFT code, 3.0 eV apart. Aligned by the mean electrostatic potential, HSE06's valence-band top lies 0.87 eV below r²SCAN's, and its conduction-band bottom 0.40 eV above r²SCAN's, whose gap is 1.74 eV with the supercell's settings. These values leave out spin–orbit coupling, which narrows the ground state's gap by 0.04 eV. Unless it is said below, a deep level stays put while those edges move, so its depth changes by that edge's shift.", "Only the nearest neighbours are listed, so longer bonds may be left out.", "The remaining notes are on the crystal's structure and ground state.", "In our tests on compounds of Rh, Ir, Pd, Pt or Au with oxygen or a halogen, the gap in r²SCAN was typically 30 to 50% narrower than HSE06's, which may itself be too wide."], "caution": "Some of these results are doubtful; see the notes after them.", "values": {"stable_charges": null, "transition_levels": null, "formation_energy_with_fermi_level_at_valence_band_top_eV": null, "formation_energy_with_fermi_level_in_mid_gap_eV": null}, "structure": {"cell": {"a": 8.434, "c": 6.584}, "sites": [["Ba", "2a", 0, 0, 0], ["Sr", "8h", 0.2784, 0.2784, 0], ["Au", "4d", 0, 0.5, 0.25], ["O", "16n", 0, 0.2603, 0.2432]], "relaxed_in": "r²SCAN", "starting_structure": "a calculated one, made by putting other elements into a structure from the Materials Project or the Crystallography Open Database and relaxing it with the learned potential PET-OMat"}, "ground_state": {"method": "r²SCAN", "program": "our DFT code", "energy_above_hull_meV_per_atom": 0, "magnetic_order": "none"}, "notes_on_the_results": {"notes": ["The defect's levels aren't settled, since at a charge of −3 and −4 the whole cell rearranged. Started from the same rearrangement, the perfect supercell gains nothing that matters in PBEsol, so the rearrangement is the defect's own, and reaches too far for this cell.", "The study goes on without counting those runs of the defect, so none of the numbers below is settled. That leaves no calculated state at a charge of −3 and −4, though one there may be stable. It may lie far lower, so any formation energy below may be far too high, and any charge beyond those that were calculated is a guess. As the Fermi level rises through the gap, the defect's charge goes from +2 to +1, then 0, then −1. (+2/+1) lies 1.80 eV above the valence-band top and 1.22 eV below the conduction-band bottom. (+1/0) lies 2.20 eV above the valence-band top and 0.82 eV below the conduction-band bottom. (0/−1) lies 2.73 eV above the valence-band top and 0.29 eV below the conduction-band bottom.", "At a charge of +2, it has 8 O at 2.30 to 2.66 Å, where Sr had 8 O at 2.54 to 2.85 Å. At a charge of +1, with one unpaired electron and 88% of the atoms' spin on one Ce, it has 8 O at 2.39 to 2.79 Å, where Sr had 8 O at 2.54 to 2.85 Å. At a charge of 0, it has 6 O at 2.02 to 2.94 Å, where Sr had 8 O at 2.54 to 2.85 Å (of which 2 O are now 3.10 to 3.41 Å away), and lies 0.3 Å off the site, and one O atom has moved 2.2 Å off its site. At a charge of −1, with one unpaired electron and 78% of the atoms' spin on one Ce, it has 6 O at 2.12 to 2.94 Å, where Sr had 8 O at 2.54 to 2.85 Å (of which 2 O are now 3.05 to 3.38 Å away), and lies 0.3 Å off the site, and one O atom has moved 2.2 Å off its site.", "Formation energy, not settled: 1.98 eV with the Fermi level in mid-gap (−1.04 eV at the valence-band top and 2.67 eV at the conduction-band bottom), under the conditions of growth that favour the defect most, with chemical potentials, counted from the elements at 0 K, of −9.24 eV for Ce and −4.85 eV for Sr, in equilibrium with elemental Au, O₂ gas at 1000 K and 1 bar, solid Ba₂AuO₃ (structure by analogy) and solid Sr₂CeO₄ from the Materials Project. Where the energy is below zero, the defect would form until it had moved the Fermi level.", "At a charge of +1 the defect can capture a hole from the valence-band top, which frees 1.80 eV. Its luminescence isn't settled, since its levels aren't, so these numbers are only for information. The atoms then move, by 2.1 amu^½ Å in mass-weighted distance, and give 0.70 eV to phonons, so the emission peaks at 1.10 eV. Of that relaxation, 0.32 eV is the correction for the cell's size, mostly for the ions' polarisation beyond it. The motion and its forces are only those within the cell. By the forces that set off that motion, the phonons' mean energy is 48 meV, and so the Huang–Rhys factor is 15. That makes the band 0.43 eV wide at half its height in the cold, and 0.50 eV at 300 K. The two states' parabolas cross 0.43 eV up, which is the classical barrier to capture without light. Any error in HSE06's gap passes into these energies.", "At a charge of −3 and −4 at least one starting structure didn't settle, or rearranged the whole cell, and is left out. Where Ce has a partly filled d or f shell, its levels are less sure, since r²SCAN misplaces such a shell. Spin–orbit coupling is left out, though it is strong in the f shell of Ce.", "These further numbers aren't settled. States at a charge of −3 and −4 aren't counted, since the whole cell rearranged. If they are counted, then by r²SCAN's own states, at +2, +1, 0, −1, −2, −3 and −4, the uncounted state at a charge of −3 misses being stable by 0.45 eV, and the uncounted state at a charge of −4 misses being stable by 0.27 eV."]}, "run_times": {"this_property": ["Our DFT code, r²SCAN single point (15 atoms, 45 k-points): 9 s on 4 vCPUs (Intel Xeon).", "Our DFT code, HSE06 single point with band energies (15 atoms, 45 k-points, bands at 1 k-point): 44 s on 16 vCPUs (AMD EPYC).", "Our DFT code, r²SCAN single point with band energies (15 atoms, 5×5×5 k-mesh, bands at 4 k-points): 12 s on 4 vCPUs (Intel Xeon).", "Our DFT code, r²SCAN DFPT Γ-point phonons, permittivity and Born charges with their ground state (15 atoms, 4×4×4 k-mesh, further k-points of its own for the field's response): 43 s on 16 vCPUs (AMD EPYC).", "pydefect, finite-size charge corrections, 33 runs: 2 to 3 s each on 4 vCPUs, summing to 83 s.", "Its runs, timed or not, include those on the perfect crystal, and any on an element, but not those behind its hull of competing phases."]}}